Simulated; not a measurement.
{"formula": "K2PbNiF6", "space_group": "Pmmn", "property": "magnetic ground state among collinear orders", "method": {"name": "r²SCAN+U (U = 2.4 eV on Ni)", "program": "dft", "known_error": "On oxides and halides with a U in our tests, it told rightly whether a magnet has a net moment or is an antiferromagnet in 158 of 184, missed measured ordered moments by 0.3 μB on average, and gave an order to 10 of 11 that really have none. Its competing phases and elements may have used any of our builds. Put on one zero, their energies agreed within 0.13 meV per atom in nine of ten, but about one magnetic run in fifty ended in another state."}, "notes": ["The moments are spins alone, and a site's is that within a sphere whose radius is about 0.4 of its atom's shortest bond.", "The values with spin–orbit coupling rest on a further run, with no atom moved and the spins started along c. All the others leave it out.", "In our tests on five chlorides and bromides, the gap in r²SCAN with a U was up to 1.5 eV too narrow. We have tested no fluoride, whose gap may be several eV too narrow.", "With spin–orbit coupling a gap in r²SCAN+U is usually too narrow, so it needn't be nearer the real one than the gap without."], "caution": "Some of these results are doubtful; see the notes after them.", "structure": {"origin_choice": 2, "cell": {"a": 5.927, "b": 8.647, "c": 6.563}, "sites": [["K", "4e", 0.25, 0.0296, 0.1959], ["Pb", "2a", 0.25, 0.25, 0.7046], ["Ni", "2b", 0.25, 0.75, 0.7921], ["F", "4e", 0.25, 0.5181, 0.7965], ["F", "4f", 0.5034, 0.25, 0.4138], ["F", "4f", 0.5151, 0.25, 0.9829]], "relaxed_in": "r²SCAN+U (U = 2.4 eV on Ni)", "starting_structure": "a calculated one from the Alexandria database"}, "values": {"magnetic_order": "antiferromagnetic", "kind_of_order_is_decided_in_this_method": true, "net_moment_μB_per_formula_unit": 0.0, "site_moments_μB": {"Ni": [1.74, -1.74]}, "with_spin_orbit": {"sizes_of_spin_moments_μB": {"Ni": 1.74}}, "without_it_on_the_same_k_points": {"sizes_of_spin_moments_μB": {"Ni": 1.74}}, "list_of_orders": [{"order": "the ground state's order (spins opposed in none of the Ni–Ni pairs at 5.91 Å, none at 5.93 Å and all at 6.49 Å)", "energy_meV_per_magnetic_atom": -2.7}, {"order": "spins opposed in half of the Ni–Ni pairs at 5.91 Å, none at 5.93 Å and half at 6.49 Å", "energy_meV_per_magnetic_atom": -2.6}, {"order": "spins opposed in half of the Ni–Ni pairs at 5.91 Å, all at 5.93 Å and half at 6.49 Å", "energy_meV_per_magnetic_atom": -1.9}, {"order": "spins opposed in all of the Ni–Ni pairs at 5.91 Å, none at 5.93 Å and none at 6.49 Å", "energy_meV_per_magnetic_atom": -1.6}, {"order": "parallel spins", "energy_meV_per_magnetic_atom": 0}]}, "ground_state": {"method": "r²SCAN+U", "program": "dft", "energy_above_hull_meV_per_atom": 62}, "notes_on_the_results": {"notes": ["By their coarse meshes of k-points, the list's energies can be several meV off.", "Spins are parallel out to 5.93 Å, and opposed in all of the Ni–Ni pairs at 6.49 Å and in all at 6.56 Å. The spins form (001) layers 2.7 to 3.8 Å apart, two up and two down.", "This is the lowest state found from nine collinear starts. The list's distances and energies, per Ni, are from rougher runs with fewer k-points, on the structure relaxed from parallel spins. With the full k-points, and relaxed only where that promised a gain, this state lies 2.7 meV per Ni below parallel spins. Relaxing this order promised next to no gain, so its structure is the one to which the parallel start relaxed. The list leaves out further states, from −0.7 up.", "The ground state's band edges weren't searched for again with spin–orbit coupling, so its gap with that may be too wide."]}}